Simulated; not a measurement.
{"formula": "C3H10Cl2N2", "space_group": "P2_1/c", "property": "Bader charges", "method": {"name": "r²SCAN+rVV10, with Bader's analysis of the density", "program": "our DFT code", "known_error": "In our tests on over 100 crystals, our DFT code's and VASP's mean charges of an element differed by 0.01 e in the median, and by about 0.3 e at most, in perchlorates, where our DFT code's match a calculation with all the electrons."}, "notes": ["Sites are numbered by element in the order of the structure's list, and are given only where an element's atoms differ by 0.05 e or more.", "A Bader charge is not an oxidation state: in a salt it's usually smaller, and in an alloy it also counts how the atoms share the space.", "Our own script averages the atoms' charges, and gives any maximum of the density on a bond between two like atoms of a non-metal or metalloid to those atoms.", "The remaining notes are on the crystal's structure and ground state.", "In a crystal of molecules, the gap in r²SCAN+rVV10 was typically 35 to 45% narrower than by G₀W₀ in our tests."], "values": {"mean_charges_e": {"C": 0.26, "H": 0.18, "N": -0.75, "Cl": -0.51}, "charges_of_unlike_sites_e": {"C1": 0.2, "C2": 0.35, "C3": 0.22, "H1": 0.11, "H2": 0.1, "H3": 0.11, "H4": 0.08, "H5": 0.15, "H6": 0.16, "H7": 0.09, "H8": 0.08, "H9": 0.45, "H10": 0.43, "Cl1": -0.25, "Cl2": -0.78}, "mean_basin_volumes_Å3": {"C": 8.7, "H": 5.0, "N": 10.4, "Cl": 30.6}}, "structure": {"cell": {"a": 6.996, "b": 10.44, "c": 10.989, "beta": 128.15}, "sites": [["C", "4e", 0.0853, 0.2414, 0.189], ["C", "4e", 0.1906, 0.0904, 0.3978], ["C", "4e", 0.2839, 0.1788, 0.9524], ["H", "4e", 0.0598, 0.1559, 0.1235], ["H", "4e", 0.0865, 0.7278, 0.8393], ["H", "4e", 0.1054, 0.1563, 0.9194], ["H", "4e", 0.1678, 0.1813, 0.6693], ["H", "4e", 0.2081, 0.0115, 0.3404], ["H", "4e", 0.315, 0.0814, 0.5234], ["H", "4e", 0.3537, 0.0984, 0.9274], ["H", "4e", 0.4123, 0.2062, 0.0735], ["H", "4e", 0.4438, 0.7387, 0.618], ["H", "4e", 0.4726, 0.1091, 0.3319], ["N", "4e", 0.2599, 0.2897, 0.8579], ["N", "4e", 0.5008, 0.1802, 0.4065], ["Cl", "4e", 0.1126, 0.5954, 0.1688], ["Cl", "4e", 0.3488, 0.5677, 0.6849]], "relaxed_in": "r²SCAN+rVV10", "starting_structure": "a measured one from the Crystallography Open Database"}, "ground_state": {"method": "r²SCAN+rVV10", "program": "our DFT code", "energy_above_hull_meV_per_atom": 298, "magnetic_order": "none"}, "run_times": {"this_property": ["Our DFT code, r²SCAN+rVV10 single point with Bader charges (68 atoms, 72 k-points): 15 s on 16 vCPUs (AMD EPYC)."]}}